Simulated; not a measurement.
{"step": "Al(CH3)* + H* → Al* + CH4*", "face": "CoAl(110)", "about": "Part of a network of reactions for the thermal atomic layer deposition of CoAl on itself. The slab was cut from the crystal at rev-vdW-DF2's lattice (a = 2.839 Å), and is 6.2 Å thick, with its lowest 50% of atoms held and Al and Co outermost. It's the face that NiAl and RhAl have lowest in rev-vdW-DF2, and its surface energy is 5% above that of CoAl's own lowest, (210), at the middle of the film's range of chemical potentials. In rev-vdW-DF2's tests of this slab with Cl, CO and an adatom, a finer k-mesh than the energies' moved an energy of adsorption by up to 0.02 eV (0.8%), a wider cell (where the site was the same) by 0.006 eV (0.3%), and more held layers by 0.04 eV (1.9%), where the percentages are of those energies' mean size. The clean slab has no moment in rev-vdW-DF2, but r²SCAN+rVV10 has a magnetic state that is 41 meV an atom lower, which isn't used.", "method": "Plane-wave PAW DFT in our DFT code. rev-vdW-DF2 made the structures and vibrations, from starts that learned potentials proposed, and r²SCAN+rVV10, optB88-vdW and RPBE are single points on those structures. optB88-vdW is close kin to rev-vdW-DF2, so their agreement shows little, and RPBE has no dispersion, so it binds large fragments too weakly. A star marks what is adsorbed. Each fragment is alone in its cell on a clean face, where a film that grows is crowded and rough. Energies are electronic, with no zero-point energy unless they say so. The slab is Al32Co32, with its lowest 32 atoms held, in a cell of 0.91 nm² by 25 Å, with a dipole correction. Its k-mesh is 2×2 shifted for structures and 3×3 shifted for energies, which are extrapolated from a Gaussian smearing of 0.2 eV. Each energy had a search for lower electronic states. rev-vdW-DF2's also tested for a magnet, and the other methods have spin only where it found one. Wavenumbers are with the slab held still, so by the reduced mass the stretch of a bond to one of its atoms is too low, by up to about half where that atom is much the lighter. Reactants and products are each at their lowest found, and apart, from runs that aren't among those timed here. Atoms count as bonded within 1.22 times the sum of their covalent radii plus 0.1 Å, and hollows of different stacking aren't told apart.", "search": "The learned potential PET-MAD began 18 scans and 40 guesses with the bonds half made, and refined the lowest, which it also tried at 24 other places. Another learned potential climbed from 32 copies of the lowest tops. DFT tried 2 of the lowest paths, and a lower one may exist. Moves between sites and conformers are taken to be faster than the step. One calculator jumped between all these structures, which is the likely cause of any warning on its trajectory's energy.", "known_errors": ["Against 15 barriers of small molecules on Ru, Rh, Ir and NiAl, derived from measurements (three are those of functionals that match molecular beams, one of them RPBE), the mean absolute error was 0.41 eV (46% of the mean size) in rev-vdW-DF2, 0.50 (55%) in r²SCAN+rVV10, 0.35 (39%) in optB88-vdW and 0.16 (18%) in RPBE. On average rev-vdW-DF2 put the 7 from the gas 0.56 eV (77%) too low, the 5 splittings on the surface 0.29 eV (31%) too low and the 3 recombinations 0.28 eV (22%) too high. In rev-vdW-DF2, 29 differences between them of over 0.2 eV (0.87 on average) were 58% off, and 86% had the right sign. So rev-vdW-DF2 missed our pass mark (0.2 eV and 25%, with differences under 50% off and 85% right in sign). RPBE met it. Trends between faces are barely tested. No measured case had a halogen, a precursor or a large ligand, or was on Mo or a silicide.", "In all 26 whole reactions that were checked against tabulated enthalpies (of metal halides, carbonyls and RuO₄), all four methods put the way from the gaseous precursor to the film too far uphill, by a mean 1.6 to 1.9 eV a molecule (47% to 57% of the mean size). Their spread doesn't show this error, and how it's shared among the steps is unknown.", "A random 162 steps were searched again on PET-MAD alone, about three times as hard and from another seed. In rev-vdW-DF2 its top was over 0.1 eV lower (about 14% of a typical barrier) in 24, and that much higher in 11. Only 10 of the lower ones were converged saddles that lead to the products, and those were at most 0.5 eV lower.", "As a test of the program alone, VASP made r²SCAN+rVV10 single points on the same structures for 1099 steps of smaller fragments without spin. Its barriers differed from our DFT code's by a mean 0.004 eV (0.6% of their mean size), and by at most 0.03."], "outcome": "The top is a saddle that was converged on DFT's forces, with a negative curvature along its mode. DFT relaxations from its two sides gave the structures before and after it. Those could stop at 0.05 eV/Å, so either may be a shelf and no true minimum.", "top_above_the_reactants_eV": {"r²SCAN+rVV10": 2.15, "optB88-vdW": 2.09, "RPBE": 2.12}, "reaction_energy_eV": {"rev-vdW-DF2": 0.99, "r²SCAN+rVV10": 1.19, "optB88-vdW": 0.93, "RPBE": 0.94, "range": "0.26 eV, 26% of their mean size (0.26 eV without RPBE)", "signs": "agree"}, "rates": {"about": "By transition-state theory, at kT/h over the highest in free energy of the top and the two sides, with no tunnelling, diffusion or count of equivalent paths. Where two fragments meet, a constant is per site, and is to be multiplied by both coverages. The adsorbate's atoms vibrate harmonically on a rigid slab, with imaginary modes and those under 50 cm⁻¹ raised to that, which understates the entropy of what is loosely bound.", "°C": [200, 300, 400], "forward": {"rev-vdW-DF2_zero_point_change_to_the_top_eV": -0.02, "rev-vdW-DF2_prefactor_over_the_top_at_300_°C_per_s": "2.0e+12", "log10_rate_constant_per_s": {"rev-vdW-DF2": [-9.5, -5.6, -3.0], "r²SCAN+rVV10": [-10.4, -6.4, -3.6], "optB88-vdW": [-9.8, -6.0, -3.2], "RPBE": [-10.1, -6.2, -3.4], "range": [0.9, 0.8, 0.6], "range_without_RPBE": [0.9, 0.8, 0.6]}}, "backward": {"rev-vdW-DF2_zero_point_change_to_the_top_eV": -0.14, "rev-vdW-DF2_prefactor_over_the_top_at_300_°C_per_s": "4.7e+10", "log10_rate_constant_per_s": {"rev-vdW-DF2": [0.8, 2.5, 3.7], "r²SCAN+rVV10": [2.0, 3.5, 4.6], "optB88-vdW": [-0.2, 1.6, 3.0], "RPBE": [-0.5, 1.5, 2.8], "range": [2.5, 2.0, 1.8], "range_without_RPBE": [2.2, 1.9, 1.6]}}}, "in_rev-vdW-DF2": {"apart": {"Al(CH3)*": "Al to 2 Al and 2 Co", "H*": "H to 2 Co", "Al*": "Al to 2 Al and 2 Co", "CH4*": "no bond to the slab"}, "along_the_path": {"before": {"eV_against_the_top_on_the_structures_mesh": -1.92, "parting_Al1–C2_Å": 1.95, "forming_C2–H6_Å": 3.08, "bonded": "Al to 2 Al and 2 Co; H to 1 Co"}, "top": {"eV_against_the_top_on_the_structures_mesh": 0.0, "parting_Al1–C2_Å": 2.16, "forming_C2–H6_Å": 1.42, "bonded": "Al to 2 Al and 2 Co"}, "after": {"eV_against_the_top_on_the_structures_mesh": -1.02, "parting_Al1–C2_Å": 3.46, "forming_C2–H6_Å": 1.1, "bonded": "Al to 2 Al and 2 Co"}}, "at_the_top": {"bonds_to_the_slab_Å": {"Al1–Co(s)": [2.25, 2.37], "Al1–Al(s)": [2.74, 2.74]}, "own_bonds_Å": {"Al1–C2": 2.16, "C2–H3": 1.1, "C2–H4": 1.1, "C2–H5": 1.1, "Al1–H6": 1.76}, "bader_charge_e": 0.83, "bader_charges_e": {"Al1": 1.24, "C2": -0.5, "H3": 0.04, "H4": 0.07, "H5": 0.04, "H6": -0.05}, "work_function_eV": {"clean": 5.0, "with_it": 4.03}, "d_band_centre_of_the_bonded_atoms_when_clean_eV": -0.72, "largest_move_of_a_slab_atom_Å": 0.12, "wavenumbers_cm-1": "1320i 62 121 130 170 192 261 366 468 773 926 1135 1328 1392 1550 2910 2997 3013", "structure_Å": "Al1 0.00 0.00 1.69; C2 -0.85 -1.17 3.29; H3 0.10 -1.44 3.78; H4 -1.52 -2.04 3.39; H5 -1.34 -0.33 3.80; H6 -1.03 -1.42 1.90; Al(s) -1.76 1.11 -0.09; Al(s) 1.64 -1.29 -0.09; Co(s) -0.89 -1.26 -0.11; Co(s) 0.76 1.07 -0.13"}}, "run_times": ["a search for a fragment's poses with the learned potential PET-MAD (69 atoms): 191 s on 16 vCPUs (AMD EPYC).", "a search for a step's saddles with the learned potential PET-MAD (70 atoms): 2,114 s on 16 vCPUs (AMD EPYC).", "rev-vdW-DF2 search for a saddle and its ends in our DFT code, with the learned potential PET-MAD choosing the steps (70 atoms): 1,293 s on 16 vCPUs (AMD EPYC).", "rev-vdW-DF2 relaxation of a slab in our DFT code (64 atoms): 17 s on 16 vCPUs (AMD EPYC).", "rev-vdW-DF2 single point on a slab in our DFT code, with a search for lower electronic states, 3 runs (64 to 70 atoms): 11 to 411 s each on 16 vCPUs (AMD EPYC).", "r²SCAN+rVV10 single point on a slab in our DFT code, with a search for lower electronic states, 2 runs (64 to 70 atoms): 66 to 131 s each on 16 vCPUs (AMD EPYC).", "optB88-vdW single point on a slab in our DFT code, with a search for lower electronic states, 2 runs (64 to 70 atoms): 23 to 43 s each on 16 vCPUs (AMD EPYC).", "RPBE single point on a slab in our DFT code, with a search for lower electronic states, 2 runs (64 to 70 atoms): 18 to 43 s each on 16 vCPUs (AMD EPYC).", "searches for saddles and their ends with a learned potential, and not DFT (70 atoms): 21 s on one shared H100.", "rev-vdW-DF2 force constants of an adsorbate by finite differences in our DFT code (70 atoms): 521 s on 16 vCPUs (AMD EPYC)."]}